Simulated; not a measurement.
{"formula": "Tl2Ag2UTe4", "space_group": "C2/m", "property": "band gap", "method": {"name": "HSE06, without phonons or spin–orbit coupling", "program": "dft", "known_error": "We have no test on such magnets, and in our tests on four magnetic dioxides of actinides HSE06 missed the measured gap by 0.3 eV on average."}, "notes": ["Whether the gap is direct is judged in the zone of the magnetic cell, which is twice as large as the crystal's primitive cell and folds its bands.", "Spin–orbit coupling, which is left out, splits a partly filled f shell, and may change this gap markedly.", "The remaining notes are on the crystal's structure and ground state.", "A partly filled 5f shell has several states in r²SCAN, and a calculation can end in one that is up to 0.1 eV per atom above the lowest, with another gap and another ranking of the magnetic orders.", "The ground state's moments on uranium are the spins alone, without the orbital moments that spin–orbit coupling brings. The real moments on uranium, and their order, may be quite different, or they may vanish.", "r²SCAN+rVV10 can choose the wrong magnetic order, or give one to a crystal that really has none."], "caution": "The crystal's structure or ground state is in some doubt; see the notes after the results.", "structure": {"cell": {"a": 15.917, "b": 4.456, "c": 8.374, "beta": 111.22}, "sites": [["Tl", "4i", 0.1314, 0, 0.5771], ["Ag", "4i", 0.3134, 0, 0.0064], ["U", "2a", 0, 0, 0], ["Te", "4i", 0.2023, 0, 0.2155], ["Te", "4i", 0.4891, 0, 0.2475]], "relaxed_in": "r²SCAN+rVV10", "starting_structure": "a calculated one from the Alexandria database"}, "values": {"band_gap_eV": 1.33, "gap_type": "indirect, but nearly direct", "least_direct_gap_eV": 1.36, "band_gap_with_spin_orbit_eV": null}, "ground_state": {"method": "r²SCAN+rVV10", "program": "dft", "energy_above_hull_meV_per_atom": 0, "band_gap_eV": 0.51, "band_gap_with_spin_orbit_eV": 0.4, "magnetic_order": "antiferromagnetic"}, "notes_on_the_results": {"notes": ["HSE06 with spin–orbit coupling isn't set up here for magnets. The change that the coupling makes in r²SCAN+rVV10 would leave a gap of 1.21 eV, but what it does to this partly filled shell there needn't hold in HSE06.", "The remaining notes are on the crystal's structure and ground state.", "The ground state's band edges weren't searched for again with spin–orbit coupling, so its gap with that may be too wide."]}, "run_times": {"this_property": ["HSE06 single point with band energies, with its SCF unconverged, 2 runs (18 atoms, 18 k-points, bands at 8 k-points, spin-polarised): 4.5 to 4.8 min each on 32 vCPUs (Intel Xeon).", "PBEsol+U single point, 2 runs (18 atoms, 8 k-points, spin-polarised): 1.8 to 4.0 min each on 4 vCPUs (Intel Xeon).", "PBEsol+U search for the lowest filling of the orbitals (18 atoms, 8 k-points, spin-polarised, light settings): 14 min on 4 vCPUs (Intel Xeon).", "HSE06 single point with band energies (18 atoms, 18 k-points, bands at 8 k-points, spin-polarised): 71 min on 32 vCPUs (Intel Xeon).", "Together these used 44 vCPU-hours."]}}